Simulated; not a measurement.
{"step": "Si–H → H in one of that atom's back bonds, in a cell of charge −1", "site": "a dangling bond on Si, backed by one Ge, one O and one Si", "place": "0.6 Å into the Si₀.₇₅Ge₀.₂₅ from interface 1, the upper (001) face of Si₀.₇₅Ge₀.₂₅ under SiO₂", "stack": "HfO₂/SiO₂ on Si₀.₇₅Ge₀.₂₅(001)", "series": ["H that leaves one passivated site, to end in a back bond (at H102, a dangling bond on Si, backed by one Ge, one O and one Si) in a stack of HfO₂/SiO₂ on Si₀.₇₅Ge₀.₂₅(001), by the charge", "the step X–H → H in one of that atom's back bonds, in a cell of charge −1 (X is the site's own atom), at the dangling bonds in a stack of HfO₂/SiO₂ on Si₀.₇₅Ge₀.₂₅(001)"], "model": "The clean cell has 289 atoms and is 10.9 × 10.9 Å in the plane. It repeats 16 Å of Si₀.₇₅Ge₀.₂₅, 6 Å of amorphous SiO₂, 10 Å of amorphous HfO₂ and 6 Å of amorphous SiO₂, with no vacuum. The cell is a periodic stack of 16 Å of Si₀.₇₅Ge₀.₂₅(001), at Si's r²SCAN lattice in the plane, and 10 Å of amorphous HfO₂, of about 9.5 g/cm³, with 6 Å of amorphous SiO₂ between them on each side. The alloy is ordered, and its outermost plane on each face is all Si. The channel's two faces have 24 Si–O and 4 Si–H bonds, and 2 Si–Si between their own atoms. The film has just enough oxygen to close every shell. The learned potentials NEP89 and PET-MAD melted the film and cooled it over about 160 ps, with restraints that kept the faces' chosen bonds, the layers and a small dipole, and kept it from crystallising. It was chosen from several such quenches for a clean gap and a weak field in the channel, in r²SCAN, as HfO₂/SiO₂ on Si(001), whose elements were then changed. r²SCAN made and undid 12 defects in it, to let it settle, and relaxed its atoms and its period. A real interface has many local structures, and this is only one model.", "method": "Plane-wave PAW DFT in our DFT code, with waves that fade out about a cutoff of 510 eV and end at 561, the one k-point (¼, ¼, ¼) and 0.01 eV of Gaussian smearing. A model of springs sketched routes for this step, with its possible partners and the sides from which they meet. PET-MAD and another learned potential followed those, and proposed 3 routes. The meta-GGA r²SCAN took a single point at each one's top, and relaxed the ends of each, with all atoms free in a fixed lattice. It ran a climbing-image nudged elastic band of five inner images on 1 of them. The values in the screened hybrid HSE06 and the double range-separated hybrid HISS are single points on r²SCAN's structures. A charge's periodic images are removed by this study's own solution of Komsa and Pasquarello's model for layered dielectrics. A band edge is the bulk's in the same functional, lined up by the potential in its layer. Every functional's start, top and end were solved with a search for lower electronic states. This is one step at one site of one model, and another mechanism can be lower. The energies have no vibrations, tunnelling or temperature.", "known_errors": "Against 10 measured activation energies of H₂'s reaction with dangling bonds and of the H's loss, with zero-point terms, HSE06 was 0.35 eV off on average (16% of their size). That missed our marks, but beat predicting no change between like cases. The others' mean misses were: HISS 0.36 eV (17%), r²SCAN 0.39 eV (18%). At the Si and Ge of a channel, its barriers counted from H₂ in the gas were on average 0.33 eV too low (21%), and its energies to free an H atom 0.48 eV too high (18%). Some of the measured barriers count from H₂ dissolved in the oxide, which could move that first error by 0.1 eV (6%) either way. Those are all in Si, SiGe, SiC or SiO₂, and no other material's, passivant's or step's energy was checked. This stack's HSE06 barrier for holes from amorphous HfO₂ into amorphous SiO₂, as a mean over its interfaces, is 0.54 eV (53%) under the median of 2 laboratories' measurements. In 162 cases drawn at random, a wider search from another seed found a top over 0.1 eV lower in r²SCAN for 11, by up to 1.05 eV (65% of its barrier). In 124 cases, VASP's r²SCAN barrier on the same structures differed by 0.01 eV on average (0.9%).", "notes": ["In r²SCAN the end lies under 0.03 eV below the top, and so is hardly a minimum.", "The hybrids' values are single points on r²SCAN's path.", "In HSE06, HISS and r²SCAN throughout the step a carrier stays in the stack's own bands, or on atoms further from the site, so the reacting atoms have another charge than the cell's, and the energies have no correction."], "conventions": "The reaction energy is the end's less the start's. Each is this route's own local minimum, with the reactants or the products side by side, and their lowest form can lie well under it. Atoms keep their numbers in the clean stack, but for added ones and the site's own H, which follow those, and z runs across the layers. Each near atom is given in one periodic image, so a bond may cross the cell's edge. An IAO charge is an atom's charge in our DFT code's intrinsic atomic orbitals. This thin cell's gap is wider than the bulk's, so it can hold a carrier on atoms that it would leave in a thick layer.", "bonds_in_r²SCAN": {"broken": ["Si88–Si91"], "formed": ["Si88–H290"]}, "barrier_eV": {"HSE06": 2.22, "HISS": 2.44, "r²SCAN": 2.15}, "reverse_barrier_eV": {"HSE06": 0.03, "HISS": 0.06, "r²SCAN": 0.02}, "reaction_energy_eV": {"HSE06": 2.19, "HISS": 2.38, "r²SCAN": 2.13}, "agreement_of_the_functionals": {"spread_of_the_barrier": "0.29 eV, or 13% of HSE06's barrier", "all_give_the_reaction_energy_one_sign": true}, "paths": {"r²SCAN": {"distance_along_it_angstrom": [0.0, 0.39, 0.8, 1.17, 1.56, 1.98, 2.29], "uncorrected_energy_eV": [0.0, 0.06, 0.29, 0.85, 1.79, 2.15, 2.13], "lengths_angstrom": {"Si88–Si91": [2.32, 2.3, 2.29, 2.33, 2.56, 2.84, 3.0], "Si88–H290": [3.15, 3.02, 2.73, 2.35, 2.04, 1.77, 1.63]}}}, "hydrogen's_vibrations_in_r²SCAN": {"moving_atoms_with_all_others_held": ["H290"], "harmonic_modes_per_cm": {"start": [685, 801, 2187], "top": [485, 738, 1763], "end": [616, 925, 1653]}, "note": "The top's unstable mode needs atoms that are held here, so it isn't among these, and the top's zero-point term keeps a mode too many.", "zero_point_energy_to_add_eV": {"barrier": {"H": -0.043, "D": -0.03}, "reverse_barrier": {"H": -0.013, "D": -0.009}, "reaction_energy": {"H": -0.03, "D": -0.021}}}, "rates": {"about": "Estimates as (kT/h) exp(−barrier/kT), with any zero-point term above, and with no entropy or tunnelling. They are for atoms that already lie as at that end, so the supply of a reactant isn't in them. A barrier under 0.15 eV has none, nor has a path with no top between its ends, or an end that is held or that lies over a dip. The isotope ratio is from the harmonic partition functions of the modes above. An error of 0.1 eV is a factor of 18 at 125 °C, and of 6 at 400 °C.", "forward at 125 °C": {"log10_per_second": {"HSE06": -14.6, "HISS": -17.4, "r²SCAN": -13.8}, "spread_in_decades": 3.6, "rate_over_that_with_D_for_every_moving_H": 1.3}, "forward at 400 °C": {"log10_per_second": {"HSE06": -3.2, "HISS": -4.8, "r²SCAN": -2.6}, "spread_in_decades": 2.2, "rate_over_that_with_D_for_every_moving_H": 1.2}}, "electrons_in_HSE06": {"gap of Si₀.₇₅Ge₀.₂₅, eV": 0.91, "start": {"iao_charges": {"H290": -0.11, "Si91": 0.68, "Si88": -0.14}, "hirshfeld_spins": {"Si39": 0.02, "Si48": 0.02, "Si50": 0.02, "Si58": 0.02}}, "top": {"iao_charges": {"H290": -0.07, "Si91": 0.49, "Si88": -0.02}, "hirshfeld_spins": {"Hf274": -0.02, "Si33": 0.02, "Si39": 0.02, "Si41": 0.02}}, "end": {"iao_charges": {"H290": -0.1, "Si91": 0.49, "Si88": 0.04}, "hirshfeld_spins": {"Hf274": -0.02, "Si39": 0.02, "Si48": 0.02, "Si33": 0.02}}}, "ends_in_r²SCAN": {"start": [{"atom": "H290", "bonds_angstrom": {"Si91": 1.48}}, {"atom": "Si91", "bonds_angstrom": {"H290": 1.48, "O97": 1.667, "Si88": 2.32, "Ge81": 2.336}, "bond_angles_degrees": [107.1, 108.1, 108.1, 109.9, 110.6, 113.0]}, {"atom": "Si88", "bonds_angstrom": {"Si91": 2.32, "Si75": 2.359, "Si96": 2.362, "Ge80": 2.407}, "bond_angles_degrees": [100.4, 104.2, 106.7, 108.3, 113.9, 121.0]}], "end": [{"atom": "H290", "bonds_angstrom": {"Si91": 1.623, "Si88": 1.63}, "bond_angles_degrees": [134.6]}, {"atom": "Si91", "bonds_angstrom": {"H290": 1.623, "O97": 1.678, "Ge81": 2.385}, "bond_angles_degrees": [102.8, 103.8, 106.1]}, {"atom": "Si88", "bonds_angstrom": {"H290": 1.63, "Si75": 2.337, "Si96": 2.362, "Ge80": 2.397}, "bond_angles_degrees": [88.4, 103.4, 105.5, 111.7, 122.6, 124.8]}]}, "near_atoms_in_r²SCAN_angstrom": {"start": {"H290": [0.95, -0.69, 0.89], "Si91": [0.19, -1.31, -0.22], "Si88": [-0.98, 0.33, -1.37], "O97": [-0.91, -2.42, 0.37], "Si96": [-2.48, 1.31, 0.18], "O107": [-1.83, 1.55, 1.68], "O129": [-0.69, -0.61, 2.73], "Si175": [-0.94, 0.98, 2.92], "Si75": [0.37, 1.67, -2.77], "Ge81": [1.72, -2.45, -1.56], "O205": [0.49, 1.73, 2.94], "O103": [2.63, 2.13, 1.38], "O99": [-3.67, 0.23, 0.45], "Ge80": [-2.39, -1.04, -2.76], "Si217": [-0.22, -2.04, 3.36], "O272": [1.23, -2.55, 2.8], "Si94": [-2.02, -3.54, -0.13], "O101": [3.23, -3.22, 1.14], "Ge73": [0.33, -3.86, -2.9], "Si90": [2.8, -4.02, -0.22], "Ge87": [-3.69, 3.01, -1.1], "Si119": [2.76, -3.14, 2.68], "Si72": [-1.03, 3.03, -4.09]}, "top, those over 0.1 Å from the start": {"H290": [0.0, 0.0, 0.0], "Si91": [0.45, -1.48, 0.21]}, "end, those over 0.1 Å from the start": {"H290": [-0.07, -0.04, -0.25], "Si91": [0.48, -1.48, 0.27], "Si88": [-1.04, 0.45, -1.46]}}, "other_routes_in_r²SCAN": ["Its end relaxed to the start's bonds, or most of the way."], "run_times": ["r²SCAN relaxation in our DFT code (289 atoms): 197 s on 16 vCPUs (AMD EPYC).", "r²SCAN single point with a search for lower states in our DFT code (289 atoms): 242 s on 32 vCPUs (AMD EPYC).", "sketches of the reaction's routes from a model of springs: 3 s on 2 vCPUs (AMD EPYC).", "searches for saddles and their ends with a learned potential, and not DFT (289 atoms): 11 s on one shared H100.", "r²SCAN single point in our DFT code, 3 runs (289 atoms): 130 to 527 s each on 32 vCPUs (Intel Xeon).", "r²SCAN relaxation of a reaction's end in our DFT code (289 atoms): 649 s on 32 vCPUs (AMD EPYC 9755).", "r²SCAN relaxation of a reaction's end in our DFT code, 4 runs (289 atoms): 22 to 32 s each on one H100.", "search of the reaction's routes with the learned potential PET-MAD (289 atoms): 659 s on 16 vCPUs (AMD EPYC).", "r²SCAN elastic band in our DFT code (289 atoms): 111 s on one H100.", "r²SCAN single point with a search for lower states in our DFT code, 3 runs (289 atoms): 38 to 52 s each on one H100.", "HSE06 single point with a search for lower states in our DFT code, 4 runs (289 atoms): 86 to 224 s each on one H100.", "HISS single point with a search for lower states in our DFT code, 4 runs (289 atoms): 99 to 284 s each on one H100.", "r²SCAN displacements of hydrogen in our DFT code, 3 runs (289 atoms): 481 to 826 s each on 32 vCPUs (AMD EPYC, AMD EPYC 9755, Intel Xeon)."]}